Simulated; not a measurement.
{"material": "amorphous LaAlO₃", "defect": "Se in place of Al", "method": "These results are calculated by density functional theory, in the hybrid HSE06 unless a key names another functional. The film is modelled by 6 periodic cells, with no surface, which were chosen from 8 for a low energy and a wide gap. First the learned potential PET-MAD-S 1.6 quenched them from the melt at about 60 K/ps, with springs to keep hot anions from pairing. r²SCAN then aged each by keeping whichever of over 100 local disturbances lowered it, and r²SCAN+rVV10 relaxed it to zero stress. Plain r²SCAN then relaxed its atoms once more. Each site is a random Al atom of a cell. The film only relaxes about the defect, and isn't melted or annealed with it, so an impurity that was there during growth may be bonded otherwise. Our plane-wave PAW DFT code relaxed each charge at fixed volume and spin, first in r²SCAN (500 eV) from distorted starts and from the neighbouring charges' structures, and then in HSE06 (450 eV) from the best of those, and at some sites also from the bond that two holes make in the cell with nothing added, at the k-point (¼, ¼, ¼), with Γ too for the band edges. Spin–orbit coupling and zero-point motion are left out. Charged cells have Kumagai and Oba's correction, and vertical levels that of Gake et al., both in our own code, with the film's dielectric constants from perturbation theory in r²SCAN, at Γ in one to three of its cells. A carrier that is trapped away from the defect gets a point charge of its own, even in a neutral cell. Where such a neutral has one pair and no spin, the defect's point charge is shifted by the dipole of the ions' moves. With a distant carrier the correction is rough, and can be off by more than the error stated below.", "known_error": "In our tests, mostly on vacancies, H and main-group guests in oxides and nitrides, a site's thermodynamic level in HSE06 moved by 0.05 eV in VASP at the same structures (root mean square), by 0.2 in a cell four times as large, and by 0.2 with 60% more starts, which moved a mean of six sites by 0.1. Most hardly moved, and a few by 1 eV or more. Those starts moved HSE06's vertical levels by 0.4 eV, and formation energies in both HSE06 and r²SCAN by 0.2, apart from two sites in Si₃N₄. Where we compared them, HSE06's gaps of such cells lay from about 1.5 eV under measured ones (SiO₂ and AlN) to about 1 over (Nb₂O₅), so whether a level near an edge is in a real film's gap isn't settled.", "check_against_measurements": "In HSE06, eleven vertical levels in amorphous oxides were 0.9 eV from measured absorption, photoemission and detrapping energies (root mean square), which misses our bar of 0.6, though an absorption also has the attraction that these leave out. The error in a change was 1.2 eV, against 2.1 for predicting none. HSE06's thermodynamic levels in two silicate glasses failed against redox potentials in melts: under 80% of pairs were in order, and changes were worse than predicting none. A melt compensates each charge and these cells don't, and the errors follow the defect's charge, by about 1 eV for each unit.", "definitions": "A level is the Fermi level at which two relaxed charges are equal in energy, whatever barrier lies between them. A vertical level keeps the atoms of its first charge, and has no attraction between electron and hole. Each method's edges are its own highest filled and lowest empty levels of the same cell with nothing added. They can be tail states, and they and the film's own traps can lie on the miscoordinated atoms that a fast quench leaves. U is the level at which a charge gains an electron less that at which it loses one. It is given only at sites where every carrier is on or beside the defect, and the spin on the Se changes in both steps with no bond between anions made or broken, so its mean needn't be the difference of the mean levels. A carrier counts as spread if under about half of it lies in a sphere of 15 atoms' volume. So small a cell can't hold a shallow, hydrogen-like state. A state with no unpaired electron is spin-restricted. Each method has its own state of each charge, which is the lowest that it found before any correction, except that one with a spread carrier has to be 0.7 eV lower to count, and one with a carrier trapped elsewhere 0.5 eV. Charges that weren't tried can be lower, as the film itself can trap further carriers. A bond is any contact within 0.45 Å of the covalent radii's sum that no third atom bridges at over 80°. But two cations, or two anions, that have two N or O neighbours in common count as bonded only if they share a filled orbital near the gap. Formation energies have the Fermi level at the method's own valence edge, and exchange atoms with trigonal Se and fcc Al. They leave out what the glass itself gained, where undoing the defect shows a gain. If the Se held all the change, its formal valence would be the charge plus 3.", "charges_tried": ["+3", "+2", "+1", "0"], "sites": 6, "levels": [{"charges": "+3/+2", "above_valence_edge_in_hse06_ev": {"mean": 1.56, "standard_deviation": 0.22, "sites": 6}, "below_conduction_edge_in_hse06_ev": {"mean": 3.71, "standard_deviation": 0.18, "sites": 6}, "above_valence_edge_by_site_in_hse06_ev": [1.36, 1.49, 1.93, 1.64, 1.32, 1.6], "above_valence_edge_where_all_carriers_are_on_or_beside_the_defect_in_hse06_ev": {"mean": 1.62, "standard_deviation": 0.02, "sites": 2}, "above_valence_edge_in_r2scan_ev": {"mean": 0.57, "standard_deviation": 0.3, "sites": 6}, "notes_on_hse06": ["At 3 of the 6 sites a carrier lies mainly on the film's atoms beyond the defect's first neighbours at charge +3 and +2, in a trap that the film has anyway or that the defect made.", "At 1 of the 6 sites a carrier lies mainly on the film's atoms beyond the defect's first neighbours at charge +2, in a trap that the film has anyway or that the defect made."]}, {"charges": "+2/+1", "above_valence_edge_in_hse06_ev": {"mean": 0.73, "standard_deviation": 0.22, "sites": 6}, "below_conduction_edge_in_hse06_ev": {"mean": 4.54, "standard_deviation": 0.18, "sites": 6}, "above_valence_edge_by_site_in_hse06_ev": [0.69, 0.91, 1.05, 0.69, 0.49, 0.53], "above_valence_edge_where_all_carriers_are_on_or_beside_the_defect_in_hse06_ev": {"mean": 0.61, "standard_deviation": 0.12, "sites": 2}, "above_valence_edge_in_r2scan_ev": {"mean": 0.03, "standard_deviation": 0.22, "sites": 6}, "notes_on_hse06": ["At 4 of the 6 sites a carrier lies mainly on the film's atoms beyond the defect's first neighbours at charge +2, in a trap that the film has anyway or that the defect made."]}, {"charges": "+1/0", "above_valence_edge_in_hse06_ev": {"mean": 3.34, "standard_deviation": 0.41, "sites": 6}, "below_conduction_edge_in_hse06_ev": {"mean": 1.93, "standard_deviation": 0.4, "sites": 6}, "above_valence_edge_by_site_in_hse06_ev": [2.94, 2.78, 3.66, 3.66, 3.22, 3.75], "above_valence_edge_in_r2scan_ev": {"mean": 2.41, "standard_deviation": 0.42, "sites": 6}}, {"charges": "+3/+1", "above_valence_edge_in_hse06_ev": {"mean": 1.14, "standard_deviation": 0.2, "sites": 6}, "below_conduction_edge_in_hse06_ev": {"mean": 4.13, "standard_deviation": 0.16, "sites": 6}, "above_valence_edge_by_site_in_hse06_ev": [1.03, 1.2, 1.49, 1.17, 0.91, 1.07], "above_valence_edge_where_all_carriers_are_on_or_beside_the_defect_in_hse06_ev": {"mean": 1.24, "standard_deviation": 0.22, "sites": 3}, "above_valence_edge_in_r2scan_ev": {"mean": 0.3, "standard_deviation": 0.24, "sites": 6}, "notes_on_hse06": ["At 3 of the 6 sites a carrier lies mainly on the film's atoms beyond the defect's first neighbours at charge +3, in a trap that the film has anyway or that the defect made."]}], "vertical_levels": [{"from_charge": "+3", "to_charge": "+2", "above_valence_edge_in_hse06_ev": {"mean": 4.52, "standard_deviation": 0.1, "sites": 3}, "below_conduction_edge_in_hse06_ev": {"mean": 0.77, "standard_deviation": 0.19, "sites": 3}, "above_valence_edge_by_site_in_hse06_ev": [null, null, 4.5, 4.44, null, 4.63], "notes_on_hse06": ["At 3 of the 6 sites there is no value, as a carrier lay away from the defect, the orbital nearest the gap wasn't the defect's, the changed state wasn't found on it, or a calculation failed. Any mean leaves such sites out."]}, {"from_charge": "+2", "to_charge": "+3", "above_valence_edge_in_hse06_ev": {"mean": -0.66, "sites": 1}, "below_conduction_edge_in_hse06_ev": {"mean": 6.04, "sites": 1}, "above_valence_edge_by_site_in_hse06_ev": [null, null, null, -0.66, null, null], "notes_on_hse06": ["At 5 of the 6 sites there is no value, as a carrier lay away from the defect, the orbital nearest the gap wasn't the defect's, the changed state wasn't found on it, or a calculation failed. Any mean leaves such sites out.", "At 1 of the 6 sites it lies within the valence band."]}, {"from_charge": "+2", "to_charge": "+1", "above_valence_edge_in_hse06_ev": {"mean": 2.51, "standard_deviation": 0.19, "sites": 2}, "below_conduction_edge_in_hse06_ev": {"mean": 2.77, "standard_deviation": 0.07, "sites": 2}, "above_valence_edge_by_site_in_hse06_ev": [null, null, null, 2.65, null, 2.38], "notes_on_hse06": ["At 4 of the 6 sites there is no value, as a carrier lay away from the defect, the orbital nearest the gap wasn't the defect's, the changed state wasn't found on it, or a calculation failed. Any mean leaves such sites out."]}, {"from_charge": "+1", "to_charge": "0", "above_valence_edge_in_hse06_ev": {"mean": 5.16, "standard_deviation": 0.1, "sites": 2}, "below_conduction_edge_in_hse06_ev": {"mean": 0.09, "standard_deviation": 0.17, "sites": 2}, "above_valence_edge_by_site_in_hse06_ev": [null, 5.09, null, null, 5.23, null], "notes_on_hse06": ["At 4 of the 6 sites there is no value, as a carrier lay away from the defect, the orbital nearest the gap wasn't the defect's, the changed state wasn't found on it, or a calculation failed. Any mean leaves such sites out.", "At 1 of the 6 sites it lies within the conduction band."]}, {"from_charge": "0", "to_charge": "+1", "above_valence_edge_in_hse06_ev": {"mean": 0.65, "standard_deviation": 0.31, "sites": 6}, "below_conduction_edge_in_hse06_ev": {"mean": 4.62, "standard_deviation": 0.3, "sites": 6}, "above_valence_edge_by_site_in_hse06_ev": [0.64, 0.1, 0.87, 0.99, 0.74, 0.56]}], "u_by_charge_in_hse06_ev": {"+2": {"mean": -1.01, "standard_deviation": 0.09, "sites": 2}, "+1": {"mean": 3.09, "standard_deviation": 0.18, "sites": 2}}, "states_in_hse06": [{"charge": "+3", "sites_by_where_its_carriers_lie": {"some trapped elsewhere in the film": 3, "on or beside the defect": 3}, "sites_where_it_is_the_lowest_of_the_charges_tried_somewhere_in_the_gap": 6, "sites_by_unpaired_electrons": {"0": 6}, "sites_with_a_new_bond_between_anions": {"O–O": 3}, "the_guests_spin_and_bonds_are_of": "the 3 of these sites with no carrier elsewhere", "bonds_of_the_added_Se": {"O": {"mean_number": 4.3, "mean_length_angstrom": 1.67}}, "formation_energy_in_r2scan_ev": {"mean": 4.7, "standard_deviation": 0.93, "sites": 6}}, {"charge": "+2", "sites_by_where_its_carriers_lie": {"some trapped elsewhere in the film": 4, "on or beside the defect": 2}, "sites_where_it_is_the_lowest_of_the_charges_tried_somewhere_in_the_gap": 0, "sites_by_unpaired_electrons": {"1": 6}, "sites_by_element_with_most_spin": {"O": 6}, "the_guests_spin_and_bonds_are_of": "the 2 of these sites with no carrier elsewhere", "spin_on_the_added_Se_where_the_state_has_unpaired_electrons": {"mean": 0.25, "standard_deviation": 0.04, "sites": 2}, "bonds_of_the_added_Se": {"O": {"mean_number": 4.0, "mean_length_angstrom": 1.76}}, "formation_energy_in_r2scan_ev": {"mean": 5.27, "standard_deviation": 0.68, "sites": 6}}, {"charge": "+1", "sites_by_where_its_carriers_lie": {"on or beside the defect": 6}, "sites_where_it_is_the_lowest_of_the_charges_tried_somewhere_in_the_gap": 6, "sites_by_unpaired_electrons": {"0": 6}, "bonds_of_the_added_Se": {"O": {"mean_number": 3.2, "mean_length_angstrom": 1.74}}, "formation_energy_in_r2scan_ev": {"mean": 5.31, "standard_deviation": 0.6, "sites": 6}}, {"charge": "0", "sites_by_where_its_carriers_lie": {"on or beside the defect": 6}, "sites_where_it_is_the_lowest_of_the_charges_tried_somewhere_in_the_gap": 6, "sites_by_unpaired_electrons": {"1": 6}, "sites_by_element_with_most_spin": {"Se": 6}, "spin_on_the_added_Se_where_the_state_has_unpaired_electrons": {"mean": 0.53, "standard_deviation": 0.03, "sites": 6}, "bonds_of_the_added_Se": {"O": {"mean_number": 2.3, "mean_length_angstrom": 1.78}, "La": {"mean_number": 0.2, "mean_length_angstrom": 3.22}}, "formation_energy_in_r2scan_ev": {"mean": 7.71, "standard_deviation": 0.2, "sites": 6}}], "film": {"cells": 6, "atoms_in_a_cell": {"Al": 21, "La": 21, "O": 63}, "atoms_of_all_its_cells_by_number_of_bonds_in_r2scan": {"Al": {"4": 109, "5": 17}, "La": {"5": 3, "6": 33, "7": 62, "8": 23, "9": 5}, "O": {"3": 127, "4": 239, "5": 12}}, "density_in_r2scan_rvv10_g_per_cm3": 4.96, "static_dielectric_constant_in_r2scan": 16.1, "electronic_dielectric_constant_in_r2scan": 3.51, "gap_in_hse06_ev": 5.27, "gap_in_r2scan_ev": 4.18, "cells_found_to_trap_one_hole_stably_with_nothing_added_in_hse06": "6 of 6", "level_of_that_hole_above_valence_edge_in_hse06_ev": {"mean": 0.91, "standard_deviation": 0.12, "sites": 6}, "cells_found_to_trap_one_electron_stably_with_nothing_added_in_hse06": "6 of 6", "level_of_that_electron_above_valence_edge_in_hse06_ev": {"mean": 4.81, "standard_deviation": 0.15, "sites": 6}}, "run_times": ["a batch of r²SCAN relaxations in our DFT code, 153 runs (105 atoms): 17 to 1,525 s each on 16 vCPUs (AMD EPYC, Intel Xeon).", "a batch of r²SCAN single points in our DFT code, 6 runs (105 atoms): 11 to 14 s each on 16 vCPUs (AMD EPYC).", "a batch of HSE06 relaxations in our DFT code, 40 runs (105 atoms): 93 to 1,770 s each on 16 vCPUs (AMD EPYC, Intel Xeon).", "a batch of HSE06 single points in our DFT code, 12 runs (105 atoms): 31 to 628 s each on 16 vCPUs (AMD EPYC).", "a further HSE06 relaxation in our DFT code, 4 runs (105 atoms): 202 to 829 s each on 16 vCPUs (Intel Xeon).", "a further r²SCAN relaxation in our DFT code, 3 runs (105 atoms): 70 to 246 s each on 16 vCPUs (Intel Xeon)."]}